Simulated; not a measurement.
{"film": "amorphous In–Zn oxide (In:Zn = 1:1)", "defect": "one H in an oxygen vacancy", "method": "Plane-wave PAW DFT in VASP 6.6.1, with the potentials In_d, Ga_d_GW, Zn, O and H, at 450 eV, in a periodic amorphous cell of about 72 metal atoms, made self-consistent at the one k-point (¼, ¼, ¼). Each run begins with a rough one in PBEsol, which in a charged cell gives a BRMIX warning, as it starts from neutral atoms. Every run is a single point at a structure that r²SCAN relaxed in our DFT code, in a cell that a learned potential had quenched. A defect's structure is a minimum from a search about one site. It needn't be the lowest there, nor its charge the stable one. The cell has one defect for about 100 O, and a uniform background cancels any charge. Its O are matched to the perfect film's by the least movement, which also names any vacant site, and a distance from the defect is from the nearest of that site and its H. r²SCAN and LAK are meta-GGAs, and HSE06 is a screened hybrid. A quadrupole coupling, as NMR sees it, is C_Q = eQV_zz/h, where V_zz is the largest principal value in size of the electric field gradient at the nucleus, with the atoms at rest and no spin. η is that tensor's asymmetry, from 0 to 1, and near 1 the sign of C_Q means little. Q is 2.85783 for ²H, −25.58 for ¹⁷O, 772 for ¹¹⁵In, 107 for ⁷¹Ga and 122 for ⁶⁷Zn, in mb (Pyykkö, Mol. Phys. 116, 1328, 2018), the last good to 8%. The cores are frozen, so their polarisation is left out. The atoms described are any H, any hydroxyl's O, the nearest metal to any H on metal and, where electrons are trapped, the nearby metal or pair of metals whose spheres gain most s electrons in r²SCAN. Beside an H, those must also match the metals that hold the electrons in our DFT code. If that leaves no O or no metal, the most changed one is added, which is that within 4 Å whose 1s level the defect moves most, up or down. In, Ga and Zn count as bonded to O within 2.65, 2.35 and 2.5 Å, and to H within 2.45, 2.2 and 2.25, and H to O within 1.3.", "film's_making": "The film is modelled by 7 cubic, periodic and stoichiometric cells of 162 atoms, with no surface and no hydrogen of their own. A learned potential cooled each from a melt, at 10 K/ps from 1,900 to 700 K, at no pressure. 5 more of this film's cells were dropped for beginning to crystallise. r²SCAN relaxed the cells to zero pressure, though a cube keeps a shear stress of about 1 GPa, and aged them: it put a vacancy (neutral, and +2) or a proton at each O, or a hydride beside each metal atom, relaxed, undid that and relaxed again, and kept any form that was over 0.04 eV lower with no O–O or metal–metal bond. A wider search can still find lower ones. A sputtered or ALD film isn't made so, and its structure may differ.", "known_errors": "Against PySCF's r²SCAN with all electrons in 11 small molecules, the gradients at In, Ga and Zn were on average 10 to 12% too small with the usual potentials, and 2 to 4% with semicore ones, which free the next s and p shells. With either they were about 4% too small at O, and 3% too large at H. In four cells of amorphous InGaZnO₄, semicore potentials raised In's by 10%, Ga's by 9% and Zn's by 4%. No value here is corrected for that. In five defects' cells with the usual potentials, a cutoff of 600 eV or four k-points moved an element's in r²SCAN by under 1% on average. No larger cell was tried, and no second code has repeated a film.", "lab_check": "Against seven measured couplings of Zn, Ga and O in crystalline oxides and hydroxides, r²SCAN's median miss was 20%, which misses our bar of 15%, LAK's 20% and HSE06's 18%. r²SCAN's were 20 to 26% too small at three Ga, 43% at the one Zn, and up to 17% too large at three O. With semicore potentials, which we tried afterwards, its median miss was 18%. We found none at In or H, or in a film.", "series": "Quadrupole couplings: single H atoms in oxygen vacancies in amorphous In–Zn oxide (In:Zn = 1:1)", "cell": {"name": "cell 6, site 132, from a later search", "atoms_with_no_defect": "In36 Zn36 O90", "side_Å": 12.78, "film's_density_g/cm³": 6.32}, "charge": "−1", "hydrogen_is": "H on metal", "metals_about_the_vacant_site_in_the_perfect_film": "InZn3", "atoms_within_4_Å_of_the_defect_or_described_below,_by_their_numbers_in_this_cell,_xyz_in_Å": "the vacant site: -0.21 0.97 2.10; H 161: 0.00 0.00 0.00; Zn 46: 0.05 -0.39 -1.69; Zn 38: -0.02 1.78 0.06; In 31: -0.48 -0.53 3.28; Zn 63: -2.10 1.33 1.69; Zn 45: 0.03 2.81 3.20; O 149: 1.06 1.66 -1.58; O 109: 0.21 3.35 1.26; Zn 55: -0.59 -2.78 0.23; O 112: -1.05 -2.13 -1.65; In 8: 2.68 0.91 2.72; O 95: -2.01 2.17 -0.08; O 140: -1.44 -1.94 1.77; O 154: -1.33 0.90 -2.54; O 134: 2.03 2.84 3.23; O 102: -2.73 2.61 3.03; O 138: -0.47 2.31 5.03; O 128: 1.88 -0.04 4.38; O 73: -2.62 -0.44 3.91; O 75: 1.54 -1.52 -2.62; O 137: 3.09 -0.91 1.60; O 127: 3.08 1.81 0.79; O 99: 1.24 -3.42 0.39; Zn 51: -0.13 2.47 -2.81; Zn 52: 2.26 3.66 1.26; O 159: -3.88 0.41 1.42; Zn 66: -2.56 2.06 4.91; O 92: 0.59 -2.54 3.49; In 22: -3.28 1.35 -1.65; Zn 70: 2.02 -3.07 -1.41; In 25: 0.74 0.83 5.94; O 132: -0.49 -1.02 5.53", "about_this_form": ["In r²SCAN this form's highest filled level lies over the conduction edge or within 0.3 eV of it, so in a larger cell the band may take its electrons.", "Its H is bonded as at charge +1, and metals nearby trap the two further electrons. Except in Ga-rich films with no In, such forms nearly always lie over their site's form at +1 in HSE06, even with the Fermi level at the conduction edge."], "nuclei": [{"nucleus": "²H of atom 161", "is": "an H on metal", "neighbours_(and_how_many_O_each_metal_has)": "Zn at 1.74 Å (4 O), Zn at 1.78 Å (3 O); nearest O at 2.52 and 2.89 Å", "C_Q_MHz": {"r²SCAN": -0.033, "LAK": -0.034, "HSE06": -0.034}, "η": {"r²SCAN": 0.89, "LAK": 0.88, "HSE06": 0.91}}, {"nucleus": "¹⁷O of atom 149", "is": "the most changed O within 4 Å", "neighbours_(and_how_many_O_each_metal_has)": "Zn at 1.90 Å (4 O), Zn at 1.96 Å (3 O), In at 2.05 Å (6 O), Zn at 2.29 Å (4 O)", "from_the_defect_Å": 2.52, "in_the_perfect_film": "Zn at 1.93 Å (4 O), Zn at 2.00 Å (4 O), Zn at 2.06 Å (4 O), In at 2.15 Å (6 O)", "moved_from_there_Å": 0.43, "in_the_perfect_film_in_r²SCAN": {"C_Q_MHz": 1.61, "η": 0.8}, "C_Q_MHz": {"r²SCAN": 1.89, "LAK": 1.77, "HSE06": 2.0}, "η": {"r²SCAN": 0.63, "LAK": 0.54, "HSE06": 0.76}}, {"nucleus": "⁶⁷Zn of atom 46", "is": "the nearest metal to an H on metal", "neighbours": "O at 2.06, 2.07, 2.09 and 2.29 Å; H at 1.74 Å; nearest metal Zn at 2.78 Å", "from_the_defect_Å": 1.74, "in_the_perfect_film": "O at 1.99, 2.02, 2.03 and 2.06 Å; nearest metal Zn at 2.92 Å", "moved_from_there_Å": 0.32, "in_the_perfect_film_in_r²SCAN": {"C_Q_MHz": 34.4, "η": 0.21}, "C_Q_MHz": {"r²SCAN": -8.2, "LAK": -8.4, "HSE06": -8.6}, "η": {"r²SCAN": 0.43, "LAK": 0.4, "HSE06": 0.37}}, {"nucleus": "¹¹⁵In of atom 31", "is": "a metal with a share of the trapped electrons", "neighbours": "O at 2.23, 2.27, 2.29 and 2.31 Å; nearest metal Zn at 2.93 Å", "from_the_defect_Å": 1.93, "in_the_perfect_film": "O at 2.14, 2.16, 2.18, 2.20, 2.24 and 2.37 Å; nearest metal Zn at 2.93 Å", "moved_from_there_Å": 0.27, "s_electrons_gained_in_r²SCAN": 0.16, "in_the_perfect_film_in_r²SCAN": {"C_Q_MHz": -110, "η": 0.36}, "C_Q_MHz": {"r²SCAN": -158, "LAK": -175, "HSE06": -178}, "η": {"r²SCAN": 0.32, "LAK": 0.28, "HSE06": 0.28}}], "other_atoms_within_4_Å": {"columns": "the atom (and its neighbours), its distance from the defect in Å, C_Q in MHz in the perfect film in r²SCAN, the same here in r²SCAN, LAK and HSE06, and η here in r²SCAN", "rows": ["Zn 38 (3 O and 1 H, was 4 O) 1.78 -20.2 21.8 22.3 22.3 0.81", "Zn 63 (3 O, was 4 O) 1.97 15.7 -13.2 -13.1 -13.3 0.82", "Zn 45 (4 O, was 5 O) 2.15 -17.6 26.5 -26.6 -27.2 0.98", "O 109 (InZn3) 2.55 -2.66 3.09 2.96 3.15 0.77", "Zn 55 (4 O) 2.85 17.6 18.1 18.5 18.4 0.46", "O 112 (InZn3) 2.89 4.10 3.58 3.32 3.74 0.71", "In 8 (5 O) 2.95 325 271 268 287 0.16", "O 95 (In2Zn2) 2.96 2.73 2.95 2.77 3.11 0.79", "O 140 (In2Zn2) 3.00 -1.64 1.67 1.66 -1.76 0.95", "O 154 (In2Zn2) 3.01 1.97 1.95 1.89 2.04 0.80", "O 134 (InZn3) 3.13 -1.87 -1.63 -1.50 -1.75 0.57", "O 102 (InZn3) 3.14 1.50 -1.97 -1.80 -2.09 0.69", "O 138 (InZn3) 3.23 2.37 2.46 2.38 2.54 0.66", "O 128 (In2Zn, was In3Zn) 3.25 3.20 4.13 3.88 4.30 0.66", "O 73 (In3) 3.32 2.30 2.79 2.54 2.93 0.31", "O 75 (Zn4) 3.40 2.83 2.92 2.75 3.05 0.19", "O 137 (In3Zn, was In2Zn) 3.60 3.79 2.63 2.38 2.74 0.38", "O 127 (In3Zn) 3.64 2.66 2.39 2.24 2.54 0.18", "O 99 (In2Zn2) 3.66 2.56 2.26 2.10 2.39 0.64", "Zn 51 (4 O) 3.74 21.5 -22.2 -22.4 -23.3 0.64", "Zn 52 (6 O) 3.74 -7.4 10.8 11.0 10.8 0.49", "O 159 (InZn3) 3.77 1.87 2.05 1.94 2.11 0.45", "Zn 66 (4 O) 3.82 -30.8 -31.0 -31.4 -32.3 0.39", "O 92 (In3Zn) 3.86 -3.05 -3.17 -2.93 -3.41 0.71", "In 22 (6 O) 3.91 175 166 164 175 0.38", "Zn 70 (4 O) 3.94 13.4 11.6 11.8 11.8 0.19", "In 25 (5 O) 3.96 -160 -162 -160 -170 0.37", "O 132 (In4) 3.97 1.94 2.36 2.23 2.48 0.64"]}, "run_times": ["r²SCAN ground state, with core levels and field gradients, in VASP, 2 runs (162 atoms): 517 to 808 s each on 16 vCPUs (Intel Xeon).", "LAK ground state, with core levels and field gradients, in VASP (162 atoms): 872 s on 16 vCPUs (Intel Xeon).", "HSE06 ground state, with core levels and field gradients, in VASP (162 atoms): 2,792 s on 16 vCPUs (Intel Xeon)."]}